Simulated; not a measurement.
{"material": "amorphous SiO₂/largely crystalline HfO₂ with an oxide layer of Th, at 10.9×10¹⁴ cations/cm²", "family": "thinner and thicker dipole layers between amorphous silica and largely crystalline hafnia", "design": {"dopant": "Th", "codopant": null, "share": 50, "cations": 12}, "added_cations_1e14_per_cm2": {"Th": 10.88}, "method": "Learned potentials made this structure. NEP89 quenched the two films, and PET-MAD relaxed them, and then, with every mass set to 25 u, melted the middle of the stack at 5000 K, held it at 3200 K for 4.5 ps, cooled it to 1400 K in 9 ps and then to 100 K, and relaxed it. r²SCAN at 500 eV (PAW, Γ point, dipole correction) then relaxed it for up to 12 steps, towards 0.12 eV/Å. Atoms tagged 0 stayed where the potentials put them, and those tagged 2 moved as one body. The undoped stacks' and crystalline oxides' values were calculated beforehand in the DFT code, with the same PAW files. A threshold shift is the vacuum step of a blank, which is the same stack with a layer of HfO₂, less this stack's. The blank's layer has as many cations as this one. What HSE06 adds to the blank is taken from a blank with eight. No cell was tested for whether bonds still join the silica to the hafnia.", "check_against_measurements": "At this dose the method failed its check. With La, Al and Y, mean shifts from the blank were 0.37 V off, where predicting no shift gives 0.29, though the three came out in the measured order. From the stack with no layer, which wasn't the check's zero, they were 0.20 V off. The measured values were interpolated or scaled from other doses, and the other elements and quantities are unchecked at this one. No measured shift was compared for Th.", "limits": "There is no silicon channel, gate metal or fixed charge, and the layer was put at the interface by hand. The potentials have no explicit long-range electrostatics. PET-MAD's energies favour large dipoles more than r²SCAN's do, so it probably exaggerates differences between layers. The slab's free faces can set its gap. The melt's height is fixed by an assumed volume for each oxide, which the added thickness mostly repeats.", "note": "This is one small glass. Its step scatters from glass to glass by 0.6 to 1.2 V, depending on the layer, so only the mean of many is a prediction. A state's shares are as the DFT code divides it among the atoms, and another division would give other shares.", "zero_of_the_shifts": "The blank only adds HfO₂ to HfO₂, which should shift nothing, yet its vacuum step lies 0.41 ± 0.05 V from that of the stack with no layer, for an unknown cause. So the zero of these shifts is unsure by about that much, and those from the blank were mostly more negative than the measured ones.", "threshold_shift_of_all_cells_V": {"mean": -0.515, "standard_error": 0.069, "cells": 127, "mean_from_the_stack_with_no_layer": -0.105}, "r2SCAN": {"vacuum_step_hafnia_less_silica_eV": -0.633, "slab_gap_eV": 3.841, "highest_filled_state_shares": {"Si": 0.03, "O": 0.94, "Hf": 0.0, "Th": 0.03}, "lowest_empty_state_shares": {"Si": 0.06, "O": 0.32, "Hf": 0.0, "Th": 0.62}, "threshold_shift_V": -0.991, "largest_force_left_eV_per_angstrom": 0.551, "dopants": {"Th": {"effective_coordination_number": 6.18, "oxygen_bond_angstrom": 2.366, "share_of_its_oxygens_on_Si": 0.45, "share_of_its_oxygens_on_Hf": 0.51}}, "Si_O_Si_bridges": 37, "oxygens_on_one_Si": 22, "O_O_bonds": 0}, "structure_from_the_learned_potentials": {"cell_angstrom": [10.5, 10.5, 31.0], "elements": "Si Si O O O O Si Si O Si Si Si O O Si O O O O O Si Si Si O Si Si O O Si Si O Si O O O O O Si Si O O O O O O O O O O O Si O Si O O O Si O O O Si O O O O O O O O Si Si O O O O O Hf Hf Hf O O O Hf O O O O O Hf O Hf O Hf O O O O Hf O O Hf O Hf Hf Hf O O Hf Hf O Hf O O O O O Hf O O O O O Hf Hf Hf O Hf O Hf O O O O O O Hf O O O O O Hf O Hf O O O Th O O O Th Th O Th O O Th O O O Th O O Th Th O Th Th O O O O O O O Th Th O O", "tags": "111011101000100000101010100111110001000011100110010010100101111001100101112111111212122221212121122212221112112222121112212121122211112222221121111111111111111111111111111111111111", "positions_angstrom": [[0.222, 0.668, 10.59], [7.978, 1.211, 8.986], [1.599, 8.299, 9.135], [2.651, 1.291, 7.018], [8.749, 4.418, 20.505], [1.378, 0.317, 9.492], [1.883, 7.01, 14.064], [8.625, 1.405, 5.908], [6.747, 6.364, 15.826], [2.862, 2.906, 6.948], [1.826, 6.92, 8.301], [10.411, 3.842, 5.859], [8.765, 0.684, 16.291], [6.499, 3.457, 7.182], [7.624, 4.631, 7.226], [4.256, 3.054, 6.027], [7.015, 5.874, 6.402], [8.949, 10.359, 5.486], [6.268, 10.219, 12.594], [7.37, 8.236, 5.36], [7.112, 0.503, 16.396], [3.783, 0.12, 7.056], [3.353, 4.482, 9.726], [3.461, 9.398, 6.024], [7.417, 10.289, 13.677], [7.291, 8.768, 8.566], [8.755, 1.414, 7.552], [0.108, 1.18, 14.516], [9.206, 1.74, 15.056], [6.696, 4.103, 9.783], [9.359, 3.21, 15.637], [7.941, 6.93, 16.758], [2.096, 7.242, 5.155], [6.136, 8.044, 7.676], [7.091, 1.838, 5.422], [10.446, 9.771, 11.398], [9.135, 4.276, 6.772], [0.604, 6.722, 5.642], [6.324, 7.329, 6.213], [3.176, 3.6, 8.407], [0.382, 4.211, 12.547], [3.185, 9.504, 11.013], [7.061, 2.483, 9.551], [7.843, 4.937, 8.79], [9.776, 2.42, 5.277], [7.74, 8.116, 9.992], [0.465, 7.398, 13.265], [1.421, 3.504, 6.442], [3.222, 7.095, 7.478], [6.493, 1.976, 16.062], [3.409, 7.758, 6.0], [8.639, 8.682, 7.607], [7.118, 5.147, 12.792], [4.869, 7.239, 5.491], [2.358, 5.794, 9.433], [10.0, 7.893, 5.378], [8.78, 8.806, 5.959], [2.285, 2.689, 13.537], [7.026, 10.352, 8.814], [5.055, 4.53, 9.766], [1.572, 3.176, 12.146], [5.599, 5.196, 13.422], [2.732, 3.789, 11.089], [5.224, 0.85, 6.831], [3.758, 9.966, 8.516], [0.827, 1.888, 11.453], [7.094, 4.526, 11.288], [0.204, 5.249, 5.022], [0.657, 6.54, 7.26], [2.513, 9.642, 9.553], [5.748, 2.313, 6.31], [9.235, 1.041, 10.011], [5.977, 7.998, 20.056], [9.088, 2.315, 21.981], [7.924, 2.423, 25.973], [6.697, 0.728, 20.384], [3.235, 5.573, 19.2], [4.937, 4.02, 21.941], [5.04, 7.888, 21.79], [9.419, 0.888, 19.732], [9.232, 7.439, 15.887], [2.674, 5.928, 25.966], [10.06, 7.733, 21.829], [10.366, 2.426, 25.916], [3.176, 3.524, 18.732], [7.926, 5.922, 25.968], [2.668, 9.427, 25.97], [10.32, 7.679, 23.959], [9.071, 7.675, 25.545], [3.709, 1.128, 16.65], [6.484, 9.423, 24.445], [1.14, 2.412, 22.322], [9.072, 0.672, 25.548], [0.592, 7.934, 20.147], [7.597, 4.17, 24.156], [2.209, 9.361, 18.633], [9.082, 9.596, 21.67], [3.818, 0.674, 25.546], [5.07, 0.673, 23.961], [7.599, 0.671, 24.159], [2.558, 2.488, 20.47], [5.071, 7.672, 23.959], [3.818, 7.676, 25.542], [3.82, 4.175, 25.547], [10.317, 0.708, 21.725], [6.243, 9.445, 22.345], [0.689, 3.343, 20.088], [1.235, 5.928, 24.439], [2.351, 1.244, 14.976], [5.871, 5.936, 22.075], [6.484, 5.922, 24.444], [7.598, 7.674, 24.157], [5.07, 4.173, 23.962], [10.322, 0.674, 23.96], [1.034, 9.352, 22.303], [10.367, 5.927, 25.913], [0.576, 0.3, 18.372], [7.672, 2.903, 18.507], [4.158, 1.254, 19.735], [2.348, 7.678, 24.151], [2.349, 0.677, 24.154], [3.817, 2.266, 22.061], [6.483, 2.42, 24.446], [7.688, 2.489, 20.508], [1.232, 9.428, 24.44], [1.444, 0.587, 20.329], [5.133, 0.702, 21.709], [10.362, 9.428, 25.915], [1.235, 2.426, 24.442], [2.673, 2.427, 25.971], [0.245, 5.279, 16.521], [4.659, 3.882, 15.803], [3.166, 6.946, 17.578], [8.493, 7.259, 20.686], [5.109, 9.423, 25.913], [9.071, 4.171, 25.543], [5.115, 2.423, 25.919], [5.117, 5.927, 25.919], [7.92, 9.423, 25.978], [2.349, 4.176, 24.156], [6.352, 2.442, 22.311], [10.341, 4.022, 21.771], [10.321, 4.172, 23.957], [2.228, 9.012, 20.642], [0.505, 5.909, 22.24], [5.113, 5.299, 18.208], [6.398, 0.023, 17.748], [10.494, 9.352, 14.995], [7.771, 4.02, 13.769], [8.501, 5.742, 17.794], [7.324, 7.9, 17.893], [9.262, 7.976, 11.565], [7.922, 9.413, 19.621], [8.641, 9.265, 13.386], [5.651, 2.879, 14.162], [3.255, 4.535, 21.032], [3.819, 9.611, 21.714], [9.954, 3.811, 18.1], [5.979, 3.77, 20.215], [9.867, 9.243, 17.974], [4.484, 8.549, 15.618], [10.033, 5.069, 14.389], [1.378, 10.377, 16.431], [6.826, 9.954, 15.176], [4.09, 9.51, 13.01], [4.118, 9.615, 17.413], [8.037, 1.333, 13.905], [7.029, 5.917, 19.614], [5.185, 2.811, 18.01], [2.088, 10.079, 13.933], [3.392, 7.287, 20.576], [1.562, 7.807, 15.49], [3.327, 7.405, 13.486], [8.189, 6.38, 12.811], [1.258, 5.565, 18.934], [1.913, 5.469, 14.451], [4.558, 6.212, 15.681], [0.757, 7.241, 17.687], [4.263, 1.076, 14.066], [0.656, 2.086, 17.596]]}, "structure_after_r2SCAN": {"cell_angstrom": [10.5, 10.5, 31.0], "elements": "Si Si O O O O Si Si O Si Si Si O O Si O O O O O Si Si Si O Si Si O O Si Si O Si O O O O O Si Si O O O O O O O O O O O Si O Si O O O Si O O O Si O O O O O O O O Si Si O O O O O Hf Hf Hf O O O Hf O O O O O Hf O Hf O Hf O O O O Hf O O Hf O Hf Hf Hf O O Hf Hf O Hf O O O O O Hf O O O O O Hf Hf Hf O Hf O Hf O O O O O O Hf O O O O O Hf O Hf O O O Th O O O Th Th O Th O O Th O O O Th O O Th Th O Th Th O O O O O O O Th Th O O", "tags": "111011101000100000101010100111110001000011100110010010100101111001100101112111111212122221212121122212221112112222121112212121122211112222221121111111111111111111111111111111111111", "positions_angstrom": [[0.32, 0.725, 10.554], [8.006, 1.179, 8.998], [1.566, 8.284, 9.154], [2.651, 1.291, 7.018], [8.978, 4.614, 19.91], [1.356, 0.291, 9.373], [2.102, 7.052, 13.438], [8.625, 1.405, 5.908], [6.876, 6.683, 15.209], [2.862, 2.906, 6.948], [1.826, 6.92, 8.301], [10.411, 3.842, 5.859], [8.85, 0.823, 15.783], [6.499, 3.457, 7.182], [7.624, 4.631, 7.226], [4.256, 3.054, 6.027], [7.015, 5.874, 6.402], [8.949, 10.359, 5.486], [6.255, 10.965, 12.101], [7.37, 8.236, 5.36], [7.208, 0.654, 15.807], [3.783, 0.12, 7.056], [3.427, 4.514, 9.689], [3.461, 9.398, 6.024], [7.509, 10.635, 13.033], [7.291, 8.768, 8.566], [8.755, 1.414, 7.552], [0.223, 1.301, 14.062], [9.352, 1.9, 14.606], [6.731, 4.071, 9.742], [9.572, 3.352, 15.199], [8.098, 7.15, 16.146], [2.096, 7.242, 5.155], [6.136, 8.044, 7.676], [7.091, 1.838, 5.422], [10.72, 9.91, 11.501], [9.135, 4.276, 6.772], [0.604, 6.722, 5.642], [6.324, 7.329, 6.213], [3.176, 3.6, 8.407], [0.418, 4.351, 12.124], [3.198, 9.574, 10.986], [7.097, 2.457, 9.51], [7.843, 4.937, 8.79], [9.776, 2.42, 5.277], [7.65, 8.046, 9.934], [0.691, 7.377, 12.576], [1.421, 3.504, 6.442], [3.222, 7.095, 7.478], [6.588, 2.123, 15.524], [3.409, 7.758, 6.0], [8.639, 8.682, 7.607], [7.237, 5.369, 12.571], [4.869, 7.239, 5.491], [2.382, 5.792, 9.399], [10.0, 7.893, 5.378], [8.78, 8.806, 5.959], [2.188, 2.881, 13.468], [7.026, 10.352, 8.814], [5.121, 4.543, 9.683], [1.631, 3.293, 12.012], [5.679, 5.508, 13.018], [2.919, 3.83, 11.074], [5.224, 0.85, 6.831], [3.758, 9.966, 8.516], [0.954, 2.018, 11.23], [7.154, 4.368, 11.258], [0.204, 5.249, 5.022], [0.657, 6.54, 7.26], [2.518, 9.656, 9.56], [5.748, 2.313, 6.31], [9.266, 0.915, 10.008], [6.103, 8.194, 19.38], [9.295, 2.524, 21.426], [8.132, 2.586, 25.36], [6.871, 0.959, 19.747], [3.38, 5.76, 18.654], [5.164, 4.188, 21.326], [5.246, 8.058, 21.166], [9.586, 1.244, 19.136], [9.394, 7.714, 15.306], [2.883, 6.091, 25.354], [10.254, 7.883, 21.216], [10.574, 2.589, 25.303], [3.362, 3.685, 18.179], [8.134, 6.085, 25.356], [2.876, 9.59, 25.358], [10.528, 7.842, 23.347], [9.279, 7.838, 24.933], [3.765, 1.051, 16.411], [6.692, 9.586, 23.833], [1.359, 2.594, 21.709], [9.28, 0.835, 24.935], [0.88, 8.008, 19.629], [7.805, 4.333, 23.544], [2.344, 9.566, 18.079], [9.328, 9.791, 21.038], [4.026, 0.837, 24.933], [5.278, 0.836, 23.349], [7.807, 0.834, 23.547], [2.764, 2.638, 19.913], [5.279, 7.835, 23.346], [4.026, 7.839, 24.93], [4.029, 4.338, 24.935], [10.507, 0.92, 21.153], [6.48, 9.603, 21.697], [0.907, 3.513, 19.461], [1.443, 6.091, 23.827], [2.313, 1.443, 14.938], [6.078, 6.11, 21.433], [6.692, 6.085, 23.832], [7.806, 7.837, 23.545], [5.278, 4.336, 23.35], [10.53, 0.837, 23.348], [1.232, 9.534, 21.726], [10.575, 6.09, 25.3], [0.695, 0.48, 17.816], [7.935, 3.185, 17.9], [4.329, 1.374, 19.214], [2.556, 7.842, 23.539], [2.558, 0.84, 23.542], [4.029, 2.453, 21.497], [6.692, 2.583, 23.833], [7.949, 2.662, 19.875], [1.44, 9.591, 23.828], [1.605, 0.77, 19.756], [5.337, 0.89, 21.105], [10.57, 9.591, 25.303], [1.443, 2.59, 23.83], [2.881, 2.59, 25.359], [0.463, 5.482, 15.988], [4.812, 4.027, 15.305], [3.362, 7.218, 17.052], [8.67, 7.438, 20.085], [5.317, 9.586, 25.301], [9.28, 4.335, 24.931], [5.323, 2.586, 25.307], [5.325, 6.09, 25.306], [8.128, 9.586, 25.366], [2.557, 4.339, 23.544], [6.572, 2.613, 21.712], [10.554, 4.207, 21.154], [10.529, 4.336, 23.345], [2.404, 9.208, 20.098], [0.707, 6.072, 21.658], [5.281, 5.497, 17.669], [6.594, 0.14, 17.186], [10.687, 9.5, 14.1], [7.867, 4.38, 13.674], [8.668, 5.908, 17.109], [7.494, 8.066, 17.33], [9.493, 8.024, 11.102], [8.074, 9.586, 19.1], [8.508, 9.428, 12.644], [5.737, 2.994, 13.601], [3.459, 4.716, 20.46], [4.032, 9.773, 21.142], [10.239, 3.98, 17.499], [6.194, 3.92, 19.603], [9.976, 9.361, 17.807], [4.614, 8.76, 15.145], [10.164, 5.257, 13.976], [1.173, 10.228, 15.945], [6.898, 10.197, 14.516], [4.298, 9.782, 12.956], [4.456, 9.566, 17.146], [8.253, 1.598, 13.375], [7.235, 6.048, 18.96], [5.329, 2.971, 17.444], [2.295, 10.346, 13.673], [3.591, 7.476, 19.98], [1.657, 7.862, 14.812], [3.545, 7.563, 12.971], [8.359, 6.521, 12.333], [1.442, 5.786, 18.316], [2.201, 5.54, 13.877], [4.675, 6.353, 15.145], [0.961, 7.558, 17.09], [4.274, 1.413, 13.863], [1.053, 2.182, 16.75]]}, "run_times": ["melt and quench of 2 cells with the learned potential PET-MAD, 64 runs (180 atoms): 2,198 to 5,347 s each on 4 vCPUs (AMD EPYC, Intel Xeon).", "r²SCAN relaxation, 127 runs (180 atoms): 214 to 1,680 s each on 16 vCPUs (AMD EPYC, Intel Xeon).", "HSE06 single point, 4 runs (180 atoms): 546 to 1,137 s each on 16 vCPUs (AMD EPYC, Intel Xeon)."]}